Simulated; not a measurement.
{"formula": "MgCo6As3P", "space_group": "Amm2", "property": "Bader charges", "method": {"name": "r²SCAN, with Bader's analysis of the density", "program": "our DFT code", "known_error": "In our tests on over 100 crystals, our DFT code's and VASP's mean charges of an element differed by 0.01 e in the median, and by about 0.3 e at most, in perchlorates, where our DFT code's match a calculation with all the electrons."}, "notes": ["Sites are numbered by element in the order of the structure's list, and are given only where an element's atoms differ by 0.05 e or more.", "A Bader charge is not an oxidation state: in a salt it's usually smaller, and in an alloy it also counts how the atoms share the space.", "Our own script averages the atoms' charges, and gives any maximum of the density on a bond between two like atoms of a non-metal or metalloid to those atoms.", "Electrons between the atoms, as in an electride, count as an atom's unless the density has a maximum there.", "The remaining notes are on the crystal's structure and ground state.", "r²SCAN puts the magnetic metals Cr, Fe and Co too low in energy beside many of their compounds, so one that has been made can seem unstable, most of all where that element is among its competing phases.", "r²SCAN can give a metal moments that are too large, or that the real one lacks, and can choose the wrong order."], "caution": "The crystal's structure or ground state is in some doubt; see the notes after the results.", "values": {"mean_charges_e": {"Mg": 1.67, "Co": 0.11, "As": -0.55, "P": -0.69}, "charges_of_unlike_sites_e": {"Co1": 0.21, "Co2": 0.03, "Co3": 0.25, "Co4": -0.03, "As1": -0.42, "As2": -0.61}, "mean_basin_volumes_Å3": {"Mg": 5.5, "Co": 11.1, "As": 16.5, "P": 15.3}}, "structure": {"cell": {"a": 3.465, "b": 6.725, "c": 11.756}, "sites": [["Mg", "2a", 0, 0, 0], ["Co", "2a", 0, 0, 0.4527], ["Co", "2b", 0.5, 0, 0.7841], ["Co", "4d", 0, 0.1871, 0.2507], ["Co", "4e", 0.5, 0.2108, 0.5916], ["As", "2a", 0, 0, 0.6528], ["As", "4e", 0.5, 0.2282, 0.398], ["P", "2b", 0.5, 0, 0.1745]], "relaxed_in": "r²SCAN", "starting_structure": "a calculated one from the Open Quantum Materials Database"}, "ground_state": {"method": "r²SCAN", "program": "our DFT code", "energy_above_hull_meV_per_atom": 78, "magnetic_order": "antiferromagnetic", "kind_of_order_is_decided_in_this_method": false}, "notes_on_the_results": {"notes": ["The remaining notes are on the crystal's structure and ground state.", "The magnetic order is undecided, since the lowest states are too close to rank with confidence."]}, "run_times": {"this_property": ["Our DFT code, r²SCAN single point with Bader charges (22 atoms, 300 k-points, spin-polarised): 4.1 min on 16 vCPUs (AMD EPYC)."]}}